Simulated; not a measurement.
{"formula": "CuTiSn2S5", "space_group": "Cmc2_1", "property": "band gap", "method": {"name": "HSE06, without phonons or spin–orbit coupling, but for the values that name the coupling", "program": "dft", "known_error": "In our tests HSE06 closed several narrow gaps, of up to 0.3 eV, and an optical one of 0.75 eV. A zero can also be false where the real crystal has a lower symmetry."}, "notes": ["The calculation keeps the crystal's symmetry, so it could miss a gap that needs orbitals or charges to order, or atoms to pair."], "caution": "The crystal's structure or ground state is in some doubt; see the notes after the results.", "values": {"band_gap_eV": 0.0, "band_gap_with_spin_orbit_eV": 0.0}, "structure": {"cell": {"a": 3.623, "b": 16.453, "c": 12.204}, "sites": [["Cu", "4a", 0, 0.0812, 0], ["Ti", "4a", 0, 0.2918, 0.4323], ["Sn", "4a", 0, 0.3841, 0.795], ["Sn", "4a", 0, 0.3983, 0.17], ["S", "4a", 0, 0.0181, 0.1652], ["S", "4a", 0, 0.1372, 0.4399], ["S", "4a", 0, 0.2116, 0.06], ["S", "4a", 0, 0.225, 0.7873], ["S", "4a", 0, 0.4345, 0.3901]], "relaxed_in": "r²SCAN+rVV10", "starting_structure": "a calculated one from the Alexandria database"}, "ground_state": {"method": "r²SCAN+rVV10", "program": "dft", "energy_above_hull_meV_per_atom": 79, "band_gap_eV": 0.0, "band_gap_with_spin_orbit_eV": 0.0, "magnetic_order": "none"}, "notes_on_the_results": {"notes": ["When HSE06 is made self-consistent with spin–orbit coupling, there is still no gap.", "The remaining notes are on the crystal's structure and ground state.", "The crystal's relaxation moved far from the starting structure.", "The crystal's strongest bonds, judged by their lengths, formed layers before its relaxation, and now form a three-dimensional network."]}, "run_times": {"this_property": ["HSE06 single point with band energies (18 atoms, 81 k-points, bands at 12 k-points): 62 s on 32 vCPUs (AMD EPYC).", "HSE06 single point (18 atoms, 81 k-points): 35 s on 32 vCPUs (AMD EPYC).", "r²SCAN+SOC single point with band energies (18 atoms, 80 k-points, with a search for the band edges over many further k-points): 80 s on 16 vCPUs (AMD EPYC).", "HSE06+SOC single point with band energies (18 atoms, 81 k-points, bands at 4 k-points): 18 min on 16 vCPUs (AMD EPYC).", "r²SCAN single point (18 atoms, 40 k-points): 18 s on 4 vCPUs (AMD EPYC).", "r²SCAN single point (18 atoms, 240 k-points): 17 s on 16 vCPUs (AMD EPYC).", "r²SCAN single point with band energies (18 atoms, 144 k-points, bands at 133 k-points): 33 s on 16 vCPUs (AMD EPYC).", "Together these used 6.3 vCPU-hours."]}}